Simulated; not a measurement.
{"formula": "LuHO", "space_group": "F-43m", "property": "refractive index and optical absorption", "method": {"name": "r²SCAN by independent particles, moved to HSE06's gap, without excitons, local fields, phonons or spin–orbit coupling", "program": "dft", "known_error": "In our tests on 54 crystals with direct gaps over 1.2 eV, it missed the refractive index measured below the gap by 3% on average, while Abbe numbers were about a quarter too high, and absorption near the edge was often only half the measured."}, "notes": ["r²SCAN puts lutetium's filled 4f level too high, so it may form the valence top here or mix into it, where a real crystal's doesn't.", "Coordinates of k are in the reciprocal axes of the conventional cell.", "The remaining notes are on the crystal's structure and ground state.", "The gap in r²SCAN is typically 20 to 30% too narrow, by our tests."], "caution": "Some of these results are doubtful; see the notes after them.", "values": {"refractive_index_at_long_wavelengths": 2.08, "electronic_permittivity": 4.34, "refractive_index_at_589_nm": 2.13, "abbe_number": 34, "onset_of_direct_absorption_at_1_per_μm_eV": 5.6, "onset_above_band_gap_eV": 0.57, "onset_of_direct_absorption_at_10_per_μm_eV": 5.6, "direct_absorption_at_589_nm_per_μm": 0, "efficiency_of_an_ideal_solar_cell_0.5_μm_thick_by_direct_absorption_percent": 0.0}, "structure": {"cell": {"a": 5.143}, "sites": [["Lu", "4a", 0, 0, 0], ["O", "4c", 0.25, 0.25, 0.25], ["H", "4d", 0.75, 0.75, 0.75]], "relaxed_in": "r²SCAN", "starting_structure": "a calculated one from the Alexandria database"}, "ground_state": {"method": "r²SCAN", "program": "dft", "energy_above_hull_meV_per_atom": 0, "magnetic_order": "none"}, "notes_on_the_results": {"notes": ["Every transition is moved up by 1.05 eV, which makes the least direct gap 5.60 eV, as in HSE06. The band gap in HSE06 is 5.04 eV, and without phonons nothing is absorbed between the two.", "The transition across r²SCAN's least direct gap, at a point near k = (0.51, 0, 0), is allowed: its Kane energy 2|p|²/m is 4.19 eV, as a mean over polarisations.", "Up to 13 eV, the mean ε₂, smoothed by 0.1 eV, has 5 peaks, of which the lowest in energy and the most prominent are 4.7 at 5.9 eV, 5.4 at 7.6 eV, 6.5 at 8.7 eV and 6.6 at 10.2 eV.", "Spin–orbit coupling, which is left out, narrows the band gap by 0.06 eV, and may move the onsets by as much.", "The onsets share the error of HSE06's gap. In our tests on crystals other than halides to which it gave 4 to 6 eV, HSE06 missed 14 measured band gaps by 0.4 eV on average, nearly always too narrow, and 28 edges of absorption by as much, either way."]}, "run_times": {"this_property": ["HSE06 single point with band energies (3 atoms, 5×5×5 k-mesh, bands at 5 k-points): 4 s on 16 vCPUs (Intel Xeon).", "r²SCAN single point with independent-particle optics (3 atoms, 8×8×8 k-mesh, 30 bands, k·p interpolation between the k-points): 9 s on 4 vCPUs (AMD EPYC).", "r²SCAN single point with independent-particle optics (3 atoms, 8×8×8 k-mesh, 1 k-point for the optics, 12 empty bands): 3 s on 4 vCPUs (AMD EPYC).", "Together these used 1.9 vCPU-minutes."]}}